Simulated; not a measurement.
{"formula": "YTeCl", "space_group": "Pmmn", "property": "Bader charges", "method": {"name": "r²SCAN+rVV10, with Bader's analysis of the density", "program": "our DFT code", "known_error": "In our tests on over 100 crystals, our DFT code's and VASP's mean charges of an element differed by 0.01 e in the median, and by about 0.3 e at most, in perchlorates, where our DFT code's match a calculation with all the electrons."}, "notes": ["A Bader charge is not an oxidation state: in a salt it's usually smaller, and in an alloy it also counts how the atoms share the space.", "Our own script averages the atoms' charges, and gives any maximum of the density on a bond between two like atoms of a non-metal or metalloid to those atoms.", "The values leave out spin–orbit coupling.", "The remaining notes are on the crystal's structure and ground state.", "The gap in r²SCAN+rVV10 is typically 20 to 30% too narrow, by our tests."], "caution": "The crystal's structure or ground state is in some doubt; see the notes after the results.", "values": {"mean_charges_e": {"Y": 1.98, "Te": -1.22, "Cl": -0.76}, "mean_basin_volumes_Å3": {"Y": 15.6, "Te": 45.9, "Cl": 35.9}}, "structure": {"origin_choice": 2, "cell": {"a": 4.15, "b": 6.07, "c": 7.839}, "sites": [["Y", "2a", 0.25, 0.25, 0.1563], ["Te", "2b", 0.25, 0.75, 0.135], ["Cl", "2b", 0.25, 0.75, 0.631]], "relaxed_in": "r²SCAN+rVV10", "starting_structure": "a calculated one, made by putting other elements into a structure from the Materials Project or the Crystallography Open Database and relaxing it with the learned potential PET-OMat"}, "ground_state": {"method": "r²SCAN+rVV10", "program": "our DFT code", "energy_above_hull_meV_per_atom": 44, "magnetic_order": "none"}, "notes_on_the_results": {"notes": ["The remaining notes are on the crystal's structure and ground state.", "Another structure of this formula, one built by analogy with a form of NdTeCl, in space group P4/nmm, lies 14 meV per atom below the crystal."]}, "run_times": {"this_property": ["Our DFT code, r²SCAN+rVV10 single point with Bader charges (6 atoms, 200 k-points): 23 s on 4 vCPUs (Intel Xeon)."]}}